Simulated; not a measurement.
{"formula": "CrSbS", "space_group": "P2_13", "property": "magnetic ordering temperature, exchange couplings and magnons", "method": {"name": "r²SCAN fit to collinear orders' energies, with a classical Monte Carlo", "program": "The DFT code and UppASD 6.0.2", "known_error": "On insulators in our tests, it came within a quarter of the measured ordering temperature for 8 of 17, and was mostly too high."}, "notes": ["The couplings are from the energies of collinear orders, with the relaxed crystal held. 12 runs were made, in cells of up to 24 atoms. The k-meshes have 48 to 125 points.", "The magnons are from linear spin-wave theory without anisotropy.", "The Curie–Weiss temperature is much rougher than an ordering temperature, and can have the wrong sign where couplings compete.", "A coupling's neighbours are the number of such pairs that an atom of its first site has, on average.", "With the same couplings, quantum spins S would have mean-field and Curie–Weiss temperatures (S + 1)/S times as large as these classical ones.", "For Cr, Mn, Fe and Ni, r²SCAN's couplings are about 1.2 to 2.2 times too strong (judging by Alaei et al., arXiv:2504.15764). Classical spins order too low, which partly hides that in the temperature.", "The values leave out spin–orbit coupling.", "The remaining notes are on the crystal's structure and ground state.", "r²SCAN can choose the wrong magnetic order, or give one to a crystal that really has none."], "caution": "The crystal's structure or ground state is in some doubt; see the notes after the results.", "structure": {"cell": {"a": 6.223}, "sites": [["Cr", "4a", 0.0225, 0.0225, 0.0225], ["Sb", "4a", 0.3796, 0.3796, 0.3796], ["S", "4a", 0.6128, 0.6128, 0.6128]], "relaxed_in": "r²SCAN", "starting_structure": "a calculated one from the Alexandria database"}, "values": {"curie_temperature_K": 230, "mean_field_temperature_K": 296, "curie_weiss_temperature_K": 296, "model_keeps_the_order": true, "magnon_bandwidth_meV": 67, "spin_wave_stiffness_meV_Å2": 148, "exchange_stiffness_pJ_per_m": 3.0, "mean_spins_with_what_they_induce_μB": {"Cr": 3.0}, "chief_couplings": [{"pair": "Cr–Cr", "distance_Å": 4.22, "neighbours": 6, "J_meV": 6.76}, {"pair": "Cr–Cr", "distance_Å": 4.61, "neighbours": 6, "J_meV": 5.66}, {"pair": "Cr–Cr", "distance_Å": 6.22, "neighbours": 6, "J_meV": 1.97}, {"pair": "Cr–Cr", "distance_Å": 7.52, "neighbours": 6, "J_meV": -1.62}]}, "ground_state": {"method": "r²SCAN", "program": "dft", "energy_above_hull_meV_per_atom": 143, "magnetic_order": "ferromagnetic"}, "notes_on_the_results": {"notes": ["They are fitted to E = −Σ J e·e over pairs of unit vectors, so a positive J favours parallel spins. There are 5 couplings, out to 7.5 Å, which take in those of longer bonds. Of the couplings, 1 is too small to tell from none, and taken as none. The fit misses the energies by 0.48 meV per spin, where those energies span 51 meV per spin.", "All of one atom's couplings add up to: Cr +76.6 meV.", "In the model this order is stable against every small turn, so no spiral, canting or other order lies lower.", "The remaining notes are on the crystal's structure and ground state.", "Without a U, the gap in r²SCAN of a compound with moments on an open d shell can be several times too narrow."]}, "run_times": {"this_property": ["r²SCAN single point, 10 runs (spin-polarised): from 12 s (24 atoms, 4×4×4 k-mesh) to 27 s (24 atoms, 48 k-points) on 16 vCPUs, summing to 3.0 min.", "r²SCAN single point, 2 runs (spin-polarised): 23 s (12 atoms, 5×5×5 k-mesh) and 41 s (24 atoms, 4×4×4 k-mesh) on 4 vCPUs (Intel Xeon).", "UppASD, classical Heisenberg Monte Carlo temperature scan with the model's ground state and spin waves (4 spins and 48 couplings per cell, supercells of some thousands of spins): 14 s on 16 vCPUs (Intel Xeon).", "Together these used 56 vCPU-minutes."]}}